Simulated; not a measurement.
{"formula": "La2CoPtN", "space_group": "P4/mmm", "property": "magnetic moments under pressure", "method": {"name": "r²SCAN, from cells of slightly less and more volume with the shape and atoms relaxed, at 0 K", "program": "dft", "known_error": "In our tests of r²SCAN on three strongly magnetic metals, the net moment's fall with pressure was within 12% of the measured one in two of them, but three times too small in YFe₂, and in 29 crystals whose d ln m/d ln V was 1 or more, another meta-GGA found no magnetic order in half, and typically differed by a factor of two in the rest."}, "notes": ["The values leave out spin–orbit coupling.", "The remaining notes are on the crystal's structure and ground state.", "r²SCAN can give a metal moments that are too large, or that the real one lacks, and can choose the wrong order.", "r²SCAN puts the magnetic metals Cr, Fe and Co too low in energy beside many of their compounds, so this crystal's energy above the hull may be too high."], "values": {"log_moment_slope_with_log_volume": 1.18, "hydrostatic_bulk_modulus_GPa": 110}, "structure": {"cell": {"a": 5.198, "c": 3.655}, "sites": [["La", "2e", 0, 0.5, 0.5], ["Co", "1a", 0, 0, 0], ["Pt", "1c", 0.5, 0.5, 0], ["N", "1b", 0, 0, 0.5]], "relaxed_in": "r²SCAN", "starting_structure": "a calculated one from the Alexandria database"}, "ground_state": {"method": "r²SCAN", "program": "dft", "energy_above_hull_meV_per_atom": 135, "magnetic_order": "antiferromagnetic"}, "notes_on_the_results": {"notes": ["With 2% less and more volume (steps of 0.02 in ln V), and the shape and atoms relaxed, in the same magnetic order, the pressure changes by +2.30 and −2.11 GPa, which is a bulk modulus of 110 GPa. Each 1% of volume changes a by 0.38% and c by 0.25%.", "The integral of the spin density's size, which is 0.46 μB per atom, changes by −2.39% when squeezed and by +2.31% when stretched, so d ln m/d ln V is 1.18."]}, "run_times": {"this_property": ["r²SCAN relaxation in a fixed cell, 6 runs (10 atoms, 448 k-points, spin-polarised, 1 step): 13 to 38 s each on 16 vCPUs, summing to 1.9 min."]}}